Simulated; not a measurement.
{"formula": "Pt4SnSi", "space_group": "R-3m", "property": "Mössbauer parameters", "of": {"nucleus": "119Sn"}, "method": {"name": "r²SCAN", "program": "dft", "known_error": "In our tests its isomer shifts missed 27 measured ones by 0.12 mm/s on average, and its splittings were typically a quarter off, and too large for tin(II)."}, "notes": ["The parameters are for atoms at rest. Velocities are for the γ ray of 23.87 keV. The splitting has the sign of eQVzz, for the excited level's tabulated quadrupole moment Q of −132 mb (Stone, IAEA, INDC(NDS)-0833, 2021).", "The isomer shift is against CaSnO₃ or SnO₂, from the density at the nucleus by a straight line that is fitted to the measured shifts of 27 sites. How well it ranks similar crystals hasn't been tested.", "Spin–orbit coupling is left out, which can move the gradients at and beside Pt and Sn. In our tests it moved some heavy elements' by next to nothing, and Bi's in Bi₂Se₃ by over half."], "values": {"sites": {"Sn": {"isomer_shift_mm_per_s": 1.67, "quadrupole_splitting_mm_per_s": -1.53, "Vzz_1e21_V_per_m2": 18.5, "asymmetry": 0, "Vzz_axis": "along c"}}}, "structure": {"cell": {"a": 4.062, "c": 21.55}, "sites": [["Pt", "6c", 0, 0, 0.2035], ["Pt", "6c", 0, 0, 0.39], ["Sn", "3a", 0, 0, 0], ["Si", "3b", 0, 0, 0.5]], "relaxed_in": "r²SCAN", "starting_structure": "a calculated one from the Alexandria database"}, "ground_state": {"method": "r²SCAN", "program": "dft", "energy_above_hull_meV_per_atom": 68, "magnetic_order": "none"}, "notes_on_the_results": {"notes": ["By Löwdin's projections, Sn's valence shell holds 1.46 s and 2.75 p electrons, of which the p orbital along the axis of Vzz holds 0.80 electrons, and the two across it 0.97 each on average. These counts move charge from anions to cations, so they compare only between sites with like neighbours, and to about 0.03 electron. In our tests an imbalance of under 0.2 electron followed the gradient poorly. In a few test crystals an s electron was worth about +3.6 mm/s of shift, and a p electron −0.4.", "The remaining notes are on the crystal's structure and ground state.", "The crystal's relaxation began in space group C2/c with 12 atoms in the primitive cell, and ended within 0.03 Å of the higher symmetry of space group R-3m."]}, "run_times": {"this_property": ["r²SCAN single point with electric field gradients (6 atoms, 4,000 k-points): 19 s on 16 vCPUs (Intel Xeon).", "r²SCAN single point with electric field gradients (6 atoms, 2,048 k-points): 36 s on 4 vCPUs (Intel Xeon).", "r²SCAN single point (6 atoms, 864 k-points): 26 s on 4 vCPUs (Intel Xeon).", "Together these used 9.2 vCPU-minutes."]}}